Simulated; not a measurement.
{"formula": "Ni2RhCu", "space_group": "Pmmm", "property": "magnetic ground state among collinear orders", "method": {"name": "r²SCAN", "program": "dft", "known_error": "On metals of V to Ni other than oxides and halides in our tests, it told rightly whether a magnet has a net moment or is an antiferromagnet in 82 of 96, made strong magnets' net moments 14% too large on average, and gave moments to 13 of 22 that have no magnetic order. Its competing phases and elements may have used any of our builds. Put on one zero, their energies agreed within 0.13 meV per atom in nine of ten, but about one magnetic run in fifty ended in another state."}, "notes": ["The moments are spins alone, and a site's is that within a sphere whose radius is about 0.4 of its atom's shortest bond.", "Moments that are too large can reverse the polarisation's sign, as they do in iron.", "In our tests r²SCAN made most magnetic metals' net moments too large, a few by over half. A weak moment can be several times too large, and even a large one may not be real."], "caution": "Some of these results are doubtful; see the notes after them.", "structure": {"cell": {"a": 2.584, "b": 3.567, "c": 5.084}, "sites": [["Ni", "2q", 0, 0, 0.255], ["Rh", "1f", 0.5, 0.5, 0], ["Cu", "1h", 0.5, 0.5, 0.5]], "relaxed_in": "r²SCAN", "starting_structure": "a calculated one from the Alexandria database"}, "values": {"magnetic_order": "ferromagnetic", "kind_of_order_is_decided_in_this_method": true, "net_moment_μB_per_formula_unit": 2.3, "magnetisation_T": 0.57, "site_moments_μB": {"Ni": 0.79, "Rh": 0.83, "Cu": 0.06}, "spin_polarisation_at_fermi_level_percent": -61, "list_of_orders": [{"order": "parallel spins", "energy_meV_per_magnetic_atom": 0}, {"order": "spins opposed in all of the Ni–Ni pairs at 2.49 Å, none at 2.59 Å and none at 3.57 Å", "energy_meV_per_magnetic_atom": 32}, {"order": "spins opposed in none of the Ni–Ni pairs at 2.49 Å, none at 2.59 Å and all at 3.57 Å (0.6 μB on Ni and no moment on Rh)", "energy_meV_per_magnetic_atom": 49}, {"order": "spins opposed in none of the Ni–Ni pairs at 2.49 Å, 1/3 at 2.59 Å and all at 3.57 Å (0.6 μB on Ni and no moment on Rh)", "energy_meV_per_magnetic_atom": 52}]}, "ground_state": {"method": "r²SCAN", "program": "dft", "energy_above_hull_meV_per_atom": 49}, "notes_on_the_results": {"notes": ["By their coarse meshes of k-points, the list's energies can be several meV off.", "The polarisation is averaged over about 0.1 eV, and is negative since it favours the minority spin.", "This is the lowest state found from 18 collinear starts. The list's distances and energies, per Ni or Rh atom, are from rougher runs with fewer k-points, on the structure relaxed from parallel spins. With the two compared states relaxed and with the full k-points, the best other state lies 31 meV per Ni or Rh atom higher. The list leaves out further states, from +52 up.", "The ground state leaves out spin–orbit coupling, which is strong on Rh, and can change or remove the moments, and with them the order and any gap."]}}